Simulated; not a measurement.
{"formula": "LuBiO4", "space_group": "I4_1/a", "property": "relaxed structure and formation energy", "method": {"name": "r²SCAN", "program": "dft", "known_error": "On oxides and halides in our tests, it missed measured formation enthalpies by 0.07 eV per atom and volumes by 1% on average. Its competing phases and elements may have used any of our builds. Put on one zero, their energies agreed within 0.13 meV per atom in nine of ten, but about one magnetic run in fifty ended in another state."}, "notes": ["The values with spin–orbit coupling rest on a further run, with no atom moved. All the others leave it out. In our tests on four compounds of Pb, formation energies lay 0.12 eV per atom below measured enthalpies on average without the coupling, and 0.03 below with it.", "The hull is built from a list of measured and predicted phases of these elements, in the same method. Most of those were relaxed by a learned potential and then loosely by DFT, which in a few left the potential's cell as it was.", "Without spin–orbit coupling, which lowers free atoms of Tl, Pb, Bi and Po, the cohesive energy is too high.", "The formation energy is relative to hcp Lu (ferromagnetic in r²SCAN, unlike the real metal; the moments lower that metal by about 25 meV per Lu atom), rhombohedral Bi and O₂ molecules.", "The gap in r²SCAN is typically 20 to 30% too narrow, by our tests."], "caution": "Some of these results are doubtful; see the notes after them.", "structure": {"origin_choice": 2, "cell": {"a": 5.263, "c": 11.012}, "sites": [["Lu", "4a", 0, 0.25, 0.125], ["Bi", "4b", 0, 0.25, 0.625], ["O", "16f", 0.2045, -0.01, 0.7208]], "relaxed_in": "r²SCAN", "before_relaxation": {"source": "a guess, made by putting other elements into a known structure and scaling its cell", "space_group": "I4_1/a", "origin_choice": 2, "cell": {"a": 5.095, "c": 11.778}, "sites": [["Lu", "4a", 0, 0.25, 0.125], ["Bi", "4b", 0, 0.25, 0.625], ["O", "16f", 0.1321, 0.0056, 0.6994]]}}, "values": {"formation_energy_eV_per_atom": -2.173, "energy_above_hull_meV_per_atom": 7, "cohesive_energy_eV_per_atom": 5.17, "band_gap_eV": 1.15, "gap_is_direct": false, "least_direct_gap_eV": 1.2, "density_g_per_cm3": 9.75, "volume_Å3_per_atom": 12.71, "magnetic_order": "none", "formation_energy_with_spin_orbit_eV_per_atom": -2.098, "band_gap_with_spin_orbit_eV": 1.09, "least_direct_gap_with_spin_orbit_eV": 1.12, "dimensions_of_bonding": 3, "is_polar": false, "nearest_neighbours_Å": {"Bi–O": 2.04, "Lu–O": 2.26}, "neighbours": {"Lu": "8 O (4 at 2.26 and 4 at 2.37 Å)", "Bi": "8 O (4 at 2.04 and 4 at 2.68 Å) [BiO₄ tetrahedron, angles 106 to 118°]", "O": "2 Bi at 2.04 and 2.68 Å and 2 Lu at 2.26 and 2.37 Å"}, "shortest_distances_of_other_pairs_Å": {"Lu–Bi": 3.72, "Lu–Lu": 3.81, "Bi–Bi": 3.81}, "lowest_mixture_of_other_formulas": [{"formula": "BiO2", "space_group": "C2/c", "share_of_atoms": 0.5, "formation_energy_eV_per_atom": -1.1, "structure_is_from": "the Materials Project"}, {"formula": "Lu2O3", "space_group": "Ia-3", "share_of_atoms": 0.417, "formation_energy_eV_per_atom": -3.86, "structure_is_from": "the Materials Project"}, {"formula": "O2", "space_group": "C2/m", "share_of_atoms": 0.083, "formation_energy_eV_per_atom": -0.028, "structure_is_from": "the Materials Project"}], "energy_above_that_mixture_meV_per_atom": -13}, "notes_on_the_results": {"notes": ["DFT reaches this structure both by itself and after a learned potential has taken the relaxation's first steps. No distortion of lower symmetry was looked for, except any that an order of spins or orbitals brings, so the crystal may be unstable against one.", "In a separate calculation of its elastic constants at 0 K, a strain lowered the structure's energy, so it came out mechanically unstable. These values are for it undistorted.", "The crystal's relaxation moved far from the starting structure.", "Through its 8 O, Lu shares edges with 4 Lu and 8 Bi. Through its 8 O, Bi shares edges with 8 Lu and 4 Bi.", "The crystal lies 7 meV per atom above another structure of this formula, one built by analogy with a form of LuNbO₄, in space group P2/c. That structure has a formation energy of −2.180 eV per atom and 12.6 Å³ per atom, and is listed with 12 atoms in its primitive cell. On its own mesh of k-points, that structure's gap is 1.0 eV in r²SCAN.", "No moments survive from a start with parallel spins.", "The band gap is indirect, from a point near k = (0.08, 0.08, 0.17) to Γ. At their nearest, the two edges' k-points lie 0.17 Å⁻¹ apart. The least direct gap lies at Γ. Here k is in the reciprocal axes of the conventional cell."]}, "run_times": {"relaxation_and_ground_state": ["The learned potential PET-MAD, first guess at the structure, which DFT may not use (12 atoms): 17 s on 4 vCPUs (AMD EPYC).", "r²SCAN single point, 4 runs (12 atoms): from 7 s (36 k-points) to 15 s (75 k-points, spin-polarised) on 4 vCPUs (AMD EPYC), summing to 50 s.", "r²SCAN relaxation, 3 runs (12 atoms): from 7 s (36 k-points, 2 steps) to 11 s (36 k-points, 7 steps) on 4 vCPUs (AMD EPYC), summing to 29 s.", "r²SCAN single point with band energies, 2 runs (12 atoms, 75 k-points): 8 s (bands at 18 k-points) and 13 s (bands at 81 k-points) on 4 vCPUs (AMD EPYC).", "r²SCAN+SOC single point with band energies (12 atoms, 36 k-points, bands at 10 k-points): 17 s on 4 vCPUs (AMD EPYC).", "Together these used 8.9 vCPU-minutes."]}}